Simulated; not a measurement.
{"formula": "MgCd3O4", "space_group": "P-43m", "property": "point defect", "of": {"defect": "Cd on Mg's site"}, "method": {"name": "HSE06 supercell at one k-point, with the atoms held where r²SCAN left them after a search in PBEsol, and corrected for its size", "program": "VASP 6.6.1, with our DFT code for the band gap and the permittivities, and pydefect 0.10.1 for the correction"}, "notes": ["VASP then ran HSE06 on one of the defect's structures and on the perfect cell, with the atoms held. Those are the states that were stable in r²SCAN or might become so, and the hybrid hasn't tested any other charge. The valence-band top is the perfect cell's highest level, moved by r²SCAN's step from its k-point to the true top, and the gap of 1.8 eV is HSE06's by our DFT code.", "An electron that might trap itself beside it wasn't sought. Only the nearest neighbours are listed, so longer bonds may be left out.", "The remaining notes are on the crystal's structure and ground state.", "The gap of an oxide of Zn, Cd, In or tetravalent Sn in r²SCAN is often half the real one."], "caution": "The crystal's structure or ground state is in some doubt; see the notes after the results.", "values": {"host_band_gap_eV": 1.83, "stable_charges": [0], "transition_levels": []}, "structure": {"cell": {"a": 4.938}, "sites": [["Mg", "1a", 0, 0, 0], ["Cd", "3c", 0, 0.5, 0.5], ["O", "4e", 0.2315, 0.2315, 0.2315]], "relaxed_in": "r²SCAN", "starting_structure": "a calculated one from the Alexandria database"}, "ground_state": {"method": "r²SCAN", "program": "our DFT code", "energy_above_hull_meV_per_atom": 110, "magnetic_order": "none"}, "notes_on_the_results": {"notes": ["Charges from +2 to −2 were calculated, in a supercell of 64 atoms whose images lie 9.9 Å apart. There, at one mean-value k-point, away from Γ, VASP relaxed 16 defect structures with PBEsol, and then, with r²SCAN, the best at each charge that the defect held. A relaxation stops, often at its first step in the second functional, once it is predicted to gain under 4 meV more in the first or 8 meV in the second, and that gain is counted. One that runs out of steps may have up to 50 meV left. The size correction (after Kumagai and Oba) uses a static permittivity of 9.4.", "The defect is neutral at every Fermi level, with no level found in the gap. No positive state was found to be stable in the gap. No negative state was found to be stable in the gap.", "Counting from the valence-band top, the study from r²SCAN's energies, in the same gap, has no level in the gap.", "At a charge of 0, it has 4 O at 2.17 Å, where Mg had 4 O at 1.98 Å.", "The remaining notes are on the crystal's structure and ground state.", "Another structure of this formula, one built by analogy with a form of CaCd₃O₄, in space group Cmmm, lies 49 meV per atom below the crystal."], "on_the_method": {"known_error": "This sort of defect wasn't checked systematically, but donors' levels deeper than 0.1 eV were 0.3 eV from measured ones on average, and anion vacancies' 0.5 eV."}}, "run_times": {"this_property": ["Our DFT code, r²SCAN single point (8 atoms, 5×5×5 k-mesh): 4 s on 4 vCPUs (AMD EPYC 9R45).", "Our DFT code, HSE06 single point (8 atoms, 128 k-points): 15 s on 16 vCPUs (AMD EPYC).", "Our DFT code, HSE06 single point with band energies (8 atoms, 128 k-points, bands at 1 k-point): 24 s on 16 vCPUs (AMD EPYC).", "Our DFT code, r²SCAN single point with band energies (8 atoms, 256 k-points, bands at 4 k-points): 8 s on 4 vCPUs (AMD EPYC).", "Our DFT code, r²SCAN DFPT Γ-point phonons, permittivity and Born charges with their ground state (8 atoms, 256 k-points, further k-points of its own for the field's response): 47 s on 16 vCPUs (AMD EPYC).", "pydefect, finite-size charge corrections, 14 runs: 2 to 4 s each on 4 vCPUs, summing to 32 s.", "Its runs, timed or not, include those on the perfect crystal, and the semilocal search for the defect's structures."]}}